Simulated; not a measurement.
{"formula": "RbAlSiO4", "space_group": "Pna2_1", "property": "second-order optical susceptibility", "method": {"name": "r²SCAN perturbation theory to third order, for the electrons at low frequency with the ions held", "program": "The DFT code, with our own scripts for the figures over directions", "known_error": "In our tests on 17 crystals with gaps over 1.5 eV in r²SCAN, a main entry was typically 15% from the one measured with infrared light and at worst 3 times it, in NaNO₂, and small entries were far rougher."}, "notes": ["The response has local fields but no excitons, and keeps r²SCAN's own gap, which is about 5.2 eV on its k-mesh, though a mesh can miss the band edges.", "d is half of χ⁽²⁾, in Voigt's notation with x, y and z along a, b and c. Symmetry, and Kleinman's at low frequency, gives the entries that aren't listed, and all change sign in the inverted crystal.", "A powder's d is Kurtz and Perry's root mean square over orientations, which ignores phase matching. The largest d is a size, without its sign.", "Miller's ratio is the powder's d over the cube of the mean linear susceptibility.", "The remaining notes are on the crystal's structure and ground state.", "The gap in r²SCAN is typically 20 to 30% too narrow, by our tests."], "values": {"powder_d_pm_per_V": 0.28, "largest_d_with_pump_and_harmonic_polarised_alike_pm_per_V": 0.46, "light_polarised_for_that_d": "at θ = 58° from z and φ = 90° from x", "d_pm_per_V": {"d32": 0.44, "d33": -0.26, "d31": 0.0}, "refractive_indices_for_light_polarised": {"along a": 1.543, "along b": 1.543, "along c": 1.548}, "miller_ratio_pm_per_V": 0.106}, "measured": ["Measured: refractive index 1.53 (at 589 nm, in the basal plane).", "Measured: refractive index 1.526 (at 589 nm, along c)."], "structure": {"cell": {"a": 8.756, "b": 9.209, "c": 5.324}, "sites": [["Rb", "4a", 0.0011, 0.2065, 0], ["Al", "4a", 0.1875, 0.5832, 0.0196], ["Si", "4a", 0.1934, 0.416, 0.52], ["O", "4a", 0.0097, 0.415, 0.5184], ["O", "4a", 0.2423, 0.9595, 0.743], ["O", "4a", 0.2429, 0.0337, 0.2237], ["O", "4a", 0.2476, 0.7564, 0.1024]], "relaxed_in": "r²SCAN", "starting_structure": "a calculated one from the Materials Project"}, "ground_state": {"method": "r²SCAN", "program": "dft", "energy_above_hull_meV_per_atom": 0, "magnetic_order": "none"}, "run_times": {"this_property": ["r²SCAN DFPT Raman tensors and χ⁽²⁾ with their ground state (28 atoms, 12 k-points, 45-point k-mesh for the density and further k-points of its own for the field's response): 93 s on 16 vCPUs (Intel Xeon)."]}}